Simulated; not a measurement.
{"formula": "YCuGe2", "space_group": "P2_1/m", "property": "optical response and colour of a metal", "method": {"name": "r²SCAN", "program": "dft", "known_error": "In our tests on 21 metals, its reflectance near 633 nm missed the measured one by 4 percentage points in the median, but by 19 to 28 in copper, TiN and AuAl₂, and in an earlier test by 38 in VN."}, "notes": ["The spectrum is that of independent particles, without local fields or spin–orbit coupling. The free electrons' damping isn't calculated, but taken as 0.1 eV. The transitions between bands are smeared by 0.1 eV, and their lifetimes, which would smooth peaks and dips, are left out.", "A reflectance is a flat surface's at normal incidence, and the colour is that of its mirror reflection in daylight. They and ε are means over polarisations. The film is free-standing and has that mean ε, and the sunlight is AM1.5G. The sphere is far smaller than the wavelength, and a value for a range is a mean over photon energy.", "r²SCAN puts the filled d bands of Cu too high, so any transitions from them begin too low, in a true metal by some tenths of an eV.", "The lowest plasmon is taken as the first energy at which ε₁ rises through zero with an ε₂ under 2, or under 5 if that zero is sharp. The strongest peak of energy loss can lie far higher. Over 8 eV ε₁ often grazes zero, so the plasmon can be many eV wide, and another zero could have counted. Its energy hasn't been tested against measurement."], "caution": "The crystal's structure or ground state is in some doubt; see the notes after the results.", "structure": {"cell": {"a": 4.226, "b": 4.132, "c": 8.704, "beta": 103.28}, "sites": [["Y", "2e", 0.1199, 0.25, 0.2187], ["Cu", "2e", 0.8079, 0.25, 0.4969], ["Ge", "2e", 0.3744, 0.25, 0.6456], ["Ge", "2e", 0.3719, 0.25, 0.9324]], "relaxed_in": "r²SCAN", "starting_structure": "a calculated one from the Alexandria database"}, "values": {"unscreened_plasma_energy_of_free_electrons_eV": 2.59, "least_unscreened_plasma_energy_over_polarisations_eV": 2.1, "polarisation_of_plasmon_and_onset": "in the direction in which the crystal conducts best", "lowest_plasmon_eV": 15.67, "interband_onset_eV": null, "reflectance_percent": {"450 nm": 56, "550 nm": 56, "633 nm": 57, "650 nm": 57}, "permittivity_at_633_nm": {"ε1": 2.4, "ε2": 27}, "interband_ε2": {"0.5 eV": 42, "0.75 eV": 44, "1 eV": 39, "1.25 eV": 34, "1.5 eV": 31, "2 eV": 27, "3 eV": 17, "5 eV": 9.6}, "colour_CIELAB": {"L*": 80, "a*": 0, "b*": 1, "C*": 1}, "sunlight_absorbed_by_an_opaque_piece_percent": 42, "daylight_through_a_10_nm_film_percent": 18, "width_of_hyperbolic_range_eV": 0.0, "absorption_of_a_small_sphere_in_water_um2_per_um3": {"400 to 700 nm": 12, "700 to 1350 nm": 3.9}, "mean_interband_ε2_from_800_to_2500_nm": 38}, "ground_state": {"method": "r²SCAN", "program": "dft", "energy_above_hull_meV_per_atom": 64, "magnetic_order": "none"}, "notes_on_the_results": {"notes": ["The free electrons' plasma energy is 2.59 eV (2.8 nearly perpendicular to the ab plane, 2.8 along b and 2.1 at 9° from a). The plasmon is given for light polarised in the direction in which the crystal conducts best. That polarisation's ε₁ first rises through zero at 0.43 eV, but with an ε₂ of 49 that is too damped to count as a plasmon. The lowest zero that is sharp, or has little loss, is the plasmon at 15.67 eV.", "For light polarised in the direction in which the crystal conducts best, the ε₂ of the transitions between bands is already over 1 at 0.3 eV, the lowest energy that is looked at, so no onset is given. A clear window, in which it stays under 1 just above the plasmon, is looked for only where the plasmon lies under 5 eV.", "At 633 nm, depending on the polarisation, the reflectance runs from 52 to 61%, a contrast of 9 points.", "The absorption of a small sphere of it in water has no strong, clear peak between 0.5 and 5 eV, but rises to 55 μm² per μm³ by 5 eV. The sphere's plasmon needs ε₁ near −3.5 and a small ε₂.", "From 2.04 eV to 2.82 eV, ε₁ is negative for one polarisation and positive for another, and that is the widest of several such stretches. But to count as hyperbolic it has to be larger in size than ε₂ in both, and no such range is 0.05 eV wide. Within that stretch it comes nearest at 2.51 eV, where ε is −5.2 + 23i at 6° from c and 4.2 + 19i nearly perpendicular to the bc plane.", "The remaining notes are on the crystal's structure and ground state.", "Another structure of this formula, one built by analogy in space group Cmcm, lies 15 meV per atom below the crystal."]}, "run_times": {"this_property": ["r²SCAN single point with independent-particle optics (8 atoms, 420 k-points, 210-point k-mesh for the optics, 113 bands, k·p interpolation between the k-points): 96 s on 4 vCPUs (AMD EPYC)."]}}